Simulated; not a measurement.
{"formula": "CeTiO3Cl", "space_group": "C2/m", "property": "orbital make-up of the electronic states", "method": {"name": "r²SCAN+U (U = 1 eV on Ce and 1.4 eV on Ti), with Löwdin's projections of the states", "program": "dft", "known_error": "We haven't tested it with a U on an f shell, and without a U another choice of orbitals often changes a share by 10 to 60% of itself, and typically moves a centre by 0.1 eV, or by 0.3 for an early metal's d and 0.7 for a metal's p."}, "notes": ["The DFT code projects the states on free atoms' orbitals, made orthogonal by Löwdin's method, and our own script averages over energy, so counts and shares are approximate.", "A shell's centre is the mean energy of the middle 80% of its filled states, over all its element's atoms, and its marks are the means around their 10% and 90% points. Its count includes its share of the bonds, so a formally empty shell has one too.", "What a shell has below the lowest energy that is counted, as in the 2s bands of N, O and F, is left out, so its count can be short.", "Energies are from the valence-band top, and states are counted down to −12 eV. A shell may have gaps between its marks, so its centre is a mean and needn't be a level. Weight in a distant band can pull a mark far out, and the centre too.", "The U lowers the filled states of the shell that it acts on and raises the empty ones, so these figures depend on its size.", "The shares of the highest filled and the lowest empty state are means over any states that are degenerate with them. Those within 0.3 eV can differ, since a flatter band nearby can outweigh that state.", "The rest of the states lies in shells that aren't named, such as most elements' outer s, or in no orbital, as between the atoms. Most metals' empty p shells aren't projected on, so their neighbours' counts and shares take in part of that weight.", "The d shell of Ce is wide enough to take in part of the neighbours' states, so its weight in the filled states can be too high.", "These states are calculated without spin–orbit coupling, which would split Ce 4f.", "The remaining notes are on the crystal's structure and ground state.", "In our tests on UO₂, CeO₂ and CeF₃, the gap in r²SCAN+U was about 1 to 3 eV too narrow (against the measured gaps in Chen and Kaltsoyannis, J. Phys. Chem. C 126, 11426, 2022; Lukens et al., Chemical Science, 2023; and Itoh et al., Journal of Luminescence, 2009).", "r²SCAN+U can choose the wrong magnetic order, or give one to a crystal that really has none."], "caution": "The crystal's structure or ground state is in some doubt; see the notes after the results.", "values": {"filled_shells": {"Ce 5d": {"electrons_per_atom": 1.2, "centre_eV": -5.03, "lower_mark_eV": -6.1, "upper_mark_eV": -3.5}, "Ce 4f": {"electrons_per_atom": 1.2, "centre_eV": -0.41, "lower_mark_eV": -4.0, "upper_mark_eV": 0.0}, "Ti 3d": {"electrons_per_atom": 1.9, "centre_eV": -5.41, "lower_mark_eV": -6.3, "upper_mark_eV": -3.8}, "O 2p": {"electrons_per_atom": 4.8, "centre_eV": -4.52, "lower_mark_eV": -6.2, "upper_mark_eV": -3.1}, "Cl 3p": {"electrons_per_atom": 5.4, "centre_eV": -4.4, "lower_mark_eV": -5.5, "upper_mark_eV": -3.5}}, "shares_within_0.3_eV_of_the_valence_band_top_percent": {"Ce 4f": 97, "Ce 5d": 1, "O 2p": 1, "Ti 3d": 1, "Cl 3p": 1}, "shares_within_0.3_eV_of_the_conduction_band_bottom_percent": {"Ti 3d": 86, "O 2p": 8, "Ce 4f": 3, "Ce 5d": 1, "the rest": 2}, "shares_of_the_highest_filled_state_percent": {"Ce 4f": 96, "Ce 5d": 1, "O 2p": 1, "Cl 3p": 1}, "shares_of_the_lowest_empty_state_percent": {"Ti 3d": 86, "O 2p": 8, "Ce 4f": 4, "Ce 5d": 2}, "other_spins_edge_below_the_valence_band_top_eV": 2.87, "other_spins_edge_above_the_conduction_band_bottom_eV": 0.03, "top_and_bottom_have_opposite_spins": false}, "structure": {"cell": {"a": 9.752, "b": 3.997, "c": 10.46, "beta": 106.51}, "sites": [["Ce", "4i", 0.2185, 0, 0.2081], ["Ti", "4i", 0.3773, 0, 0.561], ["O", "4i", 0.1677, 0, 0.4426], ["O", "4i", 0.3484, 0, 0.7309], ["O", "4i", 0.4239, 0, 0.3835], ["Cl", "4i", 0.1116, 0, 0.9026]], "relaxed_in": "r²SCAN+U (U = 1 eV on Ce and 1.4 eV on Ti)", "starting_structure": "a calculated one, made by putting other elements into a structure from the Materials Project or the Crystallography Open Database and relaxing it with the learned potential PET-OMat"}, "ground_state": {"method": "r²SCAN+U", "program": "dft", "energy_above_hull_meV_per_atom": 6, "magnetic_order": "ferromagnetic", "kind_of_order_is_decided_in_this_method": false}, "notes_on_the_results": {"notes": ["The remaining notes are on the crystal's structure and ground state.", "The magnetic order is undecided, since the lowest states are too close to rank with confidence.", "The electrons with a U may settle in several states, and this is the lowest that a search found in this cell."]}, "run_times": {"this_property": ["r²SCAN+U single point with density of states (12 atoms, 8×8×8 k-mesh, 16×16×16 k-mesh for the density of states, spin-polarised): 2.4 min on 16 vCPUs (AMD EPYC)."]}}